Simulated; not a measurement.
{"formula": "Ca2MnPd3Sb4", "space_group": "P-4m2", "property": "magnetic ground state among collinear orders", "method": {"name": "r²SCAN", "program": "dft", "known_error": "On metals of V to Ni other than oxides and halides in our tests, it told rightly whether a magnet has a net moment or is an antiferromagnet in 82 of 96, made strong magnets' net moments 14% too large on average, and gave moments to 13 of 22 that have no magnetic order. Its competing phases and elements may have used any of our builds. Put on one zero, their energies agreed within 0.13 meV per atom in nine of ten, but about one magnetic run in fifty ended in another state."}, "notes": ["The moments are spins alone, and a site's is that within a sphere whose radius is about 0.4 of its atom's shortest bond.", "A label such as Pd2 counts that element's sites, in the structure's order.", "The values with spin–orbit coupling rest on a further run, with no atom moved and the spins started along c. All the others leave it out.", "Moments that are too large can reverse the polarisation's sign, as they do in iron.", "In our tests r²SCAN made most magnetic metals' net moments too large, a few by over half. A weak moment can be several times too large, and even a large one may not be real."], "caution": "Some of these results are doubtful; see the notes after them.", "values": {"magnetic_order": "ferromagnetic", "kind_of_order_is_decided_in_this_method": true, "net_moment_μB_per_formula_unit": 3.94, "magnetisation_T": 0.2, "site_moments_μB": {"Mn": 4.05, "Pd2": -0.05, "Sb3": -0.06}, "spin_polarisation_at_fermi_level_percent": -13, "with_spin_orbit": {"sizes_of_spin_moments_μB": {"Mn": 4.05}, "net_spin_moment_μB_per_formula_unit": 3.95}, "without_it_on_the_same_k_points": {"sizes_of_spin_moments_μB": {"Mn": 4.05}, "net_spin_moment_μB_per_formula_unit": 3.93}, "list_of_orders": [{"order": "parallel spins", "energy_meV_per_magnetic_atom": 0}, {"order": "spins opposed in half of the Mn–Mn pairs at 4.45 Å and all at 11.52 Å", "energy_meV_per_magnetic_atom": 9.2}, {"order": "spins opposed in none of the Mn–Mn pairs at 4.45 Å and all at 11.52 Å", "energy_meV_per_magnetic_atom": 12.7}, {"order": "spins opposed in half of the Mn–Mn pairs at 4.45 Å and none at 11.52 Å", "energy_meV_per_magnetic_atom": 15.8}, {"order": "spins opposed in all of the Mn–Mn pairs at 4.45 Å and none at 11.52 Å", "energy_meV_per_magnetic_atom": 60}]}, "structure": {"cell": {"a": 4.445, "c": 11.522}, "sites": [["Ca", "2g", 0, 0.5, 0.2436], ["Mn", "1a", 0, 0, 0], ["Pd", "1b", 0.5, 0.5, 0], ["Pd", "2g", 0, 0.5, 0.6356], ["Sb", "1c", 0.5, 0.5, 0.5], ["Sb", "1d", 0, 0, 0.5], ["Sb", "2g", 0, 0.5, 0.8629]], "relaxed_in": "r²SCAN", "starting_structure": "a calculated one from the Alexandria database"}, "ground_state": {"method": "r²SCAN", "program": "dft", "energy_above_hull_meV_per_atom": 48}, "notes_on_the_results": {"notes": ["By their coarse meshes of k-points, the list's energies can be several meV off.", "The polarisation is averaged over about 0.1 eV, and is negative since it favours the minority spin.", "This is the lowest state found from seven collinear starts. The list's distances and energies, per Mn, are from rougher runs with fewer k-points, on the structure relaxed from parallel spins. With the two compared states relaxed and with the full k-points, the best other state lies 12.9 meV per Mn higher. The list leaves out further states, from +29 up."]}}